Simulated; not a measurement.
{"material": "amorphous Hf₅₇Si₂₄Mg₁₉ oxide", "family": "amorphous high-κ oxides", "design": {"base": "Hf", "second": "Si", "second_percent": 24, "third": "Mg", "third_percent": 19, "fourth": null, "fourth_percent": 0, "nitrogen": 0}, "nominal_atomic_percent": {"Hf": 20.28, "Mg": 6.76, "O": 64.41, "Si": 8.54}, "method": "One cell of this glass, which learned potentials quenched from the melt and DFT then relaxed. One cell's values scatter about the glass's. Springs kept the hot anions from pairing. So fast a quench leaves more disorder than a real glass has, and the composition may really crystallise or unmix. VASP then calculated the cells in r²SCAN+rVV10 at one k-point, without spin. A learned potential proposes how the ions follow a strain or a field, and directions in which it slides are pinned. That can leave one cell's modulus a fifth too high. The moduli are Voigt's averages, an upper bound. Neighbours are counted within 1.32 times the cation's usual distance to its three nearest anions, and their means are over the cations. The mean bond length averages each kind of bond's median. The formation energy is from the elements' crystals and molecules, with no correction. The electrons' responses are plain r²SCAN's. The spectrum is of independent electrons on a finer mesh, with the empty bands raised by HSE06's shift. Tauc's line is fitted where α is 30,000 to 200,000 per cm, and no gap is given where it ends well below the cells' lowest transitions. The index is at 633 nm, from ε∞ in a finite field, with that spectrum's dispersion.", "check_against_measurements": {"summary": "Against measurements on dense films and bulk glasses of oxides and oxynitrides, this method's mean error, and its root-mean-square error in a change, were: density 1% low and 5% (45 cases); Young's modulus 18% low and 21% (29 cases); index 1% high and 3% (34 cases); dielectric constant κ 3% low and 37% (76 cases); Tauc gap 13% low and 23% (31 cases, and 1 with no value). Over amorphous materials of all sorts, they were 1% high and 2% for 50 bond lengths, and 1% high and 13% for 53 coordination numbers. No formation energy or thermal conductivity was compared.", "properties": {"density": {"bar": "met", "least_change_taken_as_resolved": "12%"}, "Young's modulus": {"bar": "missed, with an error in a change of 21% (23% among films), against a bar of 11% and 64% for predicting no change", "least_change_taken_as_resolved": "26%"}, "refractive index": {"bar": "missed, with an error in a change of 4.1% among films, against a bar of 3.5% and 19% for predicting no change", "least_change_taken_as_resolved": "7%"}, "dielectric constant κ": {"bar": "missed, with an error in a change of 37% (45% among films), against a bar of 15% and 90% for predicting no change", "least_change_taken_as_resolved": "57%"}, "Tauc gap": {"bar": "missed, with an error in a change of 23%, against a bar of 9% and 39% for predicting no change", "least_change_taken_as_resolved": "26%"}, "mean bond length": {"bar": "missed, with an error in a change of 2.7% among films, against a bar of 2% and 22% for predicting no change", "least_change_taken_as_resolved": "4%"}, "mean coordination number": {"bar": "missed, with an error in a change of 13% (15% among films), against a bar of 10% and 69% for predicting no change", "least_change_taken_as_resolved": "17%"}}}, "atoms_in_the_cell": {"Hf": 20, "Mg": 6, "O": 64, "Si": 9}, "density_g_per_cm3": 7.041, "youngs_modulus_gpa": 110.768, "mean_coordination": 5.543, "mean_bond_length_angstrom": 2.004, "formation_energy_ev_per_atom": -3.427, "bulk_modulus_gpa": 100.559, "shear_modulus_gpa": 42.072, "failures": [], "structure_from_the_learned_potential": {"cubic_cell_side_angstrom": 10.579, "positions_angstrom": {"Hf": [[9.028, 1.249, 8.293], [3.064, 7.208, 6.452], [10.454, 1.092, 1.271], [4.906, 2.167, 1.941], [7.378, 3.954, 7.865], [7.946, 9.85, 0.822], [7.223, 7.519, 9.029], [2.428, 1.997, 9.445], [9.933, 8.974, 6.831], [0.157, 8.069, 0.232], [8.016, 3.172, 2.288], [5.964, 3.366, 4.73], [5.101, 1.948, 7.563], [1.51, 4.382, 7.51], [2.288, 4.683, 0.798], [2.652, 4.553, 4.282], [9.655, 4.62, 10.191], [7.421, 6.642, 2.632], [5.918, 5.127, 0.043], [1.285, 1.371, 6.267]], "Mg": [[10.294, 5.186, 2.517], [8.02, 10.218, 3.797], [4.564, 10.531, 5.033], [3.61, 7.111, 9.63], [6.453, 6.761, 5.75], [4.53, 4.977, 7.861]], "O": [[7.87, 3.182, 5.708], [5.749, 3.831, 9.057], [3.387, 3.197, 7.984], [3.968, 5.583, 0.404], [5.471, 6.497, 9.029], [3.36, 8.436, 8.192], [3.309, 2.871, 0.739], [10.084, 4.49, 6.205], [7.845, 5.43, 9.479], [1.98, 3.168, 5.635], [8.706, 8.155, 10.374], [6.525, 6.825, 0.867], [1.54, 4.491, 2.661], [5.727, 6.836, 3.795], [10.124, 9.606, 1.292], [1.344, 3.883, 9.839], [3.867, 9.598, 0.174], [8.558, 0.915, 2.243], [2.459, 0.372, 7.904], [10.204, 6.987, 5.808], [2.251, 7.734, 0.621], [8.157, 10.13, 7.274], [9.586, 9.192, 4.796], [4.51, 1.109, 9.471], [5.681, 3.871, 6.665], [4.668, 6.165, 6.261], [10.45, 5.524, 8.306], [6.338, 3.408, 1.083], [4.01, 8.545, 5.014], [7.638, 8.781, 2.45], [1.915, 5.64, 5.901], [9.061, 7.503, 7.88], [10.526, 0.176, 7.403], [6.402, 9.403, 9.839], [1.426, 8.745, 6.688], [7.888, 5.651, 6.839], [0.373, 5.929, 0.582], [4.293, 3.66, 3.473], [4.31, 8.331, 2.332], [0.864, 8.906, 9.155], [7.106, 1.864, 7.909], [6.57, 8.176, 7.158], [7.971, 7.148, 4.616], [5.957, 0.537, 0.99], [1.144, 1.422, 2.781], [6.602, 9.982, 5.087], [10.063, 1.879, 5.546], [3.104, 6.471, 3.813], [9.545, 3.686, 3.671], [9.066, 3.225, 8.774], [9.894, 7.01, 3.011], [2.772, 5.876, 8.249], [6.5, 2.042, 3.298], [3.875, 0.783, 2.988], [5.343, 10.497, 7.225], [4.843, 1.821, 5.572], [1.231, 0.887, 10.463], [9.721, 3.008, 0.932], [2.084, 9.646, 2.365], [0.901, 2.44, 7.97], [2.301, 0.258, 4.874], [7.04, 4.639, 3.465], [8.553, 5.106, 1.463], [8.93, 0.612, 10.107]], "Si": [[3.115, 8.85, 1.411], [9.496, 6.001, 7.009], [5.183, 10.44, 10.292], [2.042, 9.377, 8.097], [9.483, 7.586, 4.439], [4.301, 7.544, 3.744], [9.414, 3.329, 5.247], [2.305, 0.426, 3.261], [6.654, 9.738, 6.686]]}}, "structure_relaxed_by_dft": {"cubic_cell_side_angstrom": 10.56, "positions_angstrom": {"Hf": [[9.026, 1.249, 8.276], [3.054, 7.205, 6.462], [10.431, 1.084, 1.279], [4.887, 2.163, 1.947], [7.373, 3.941, 7.844], [7.916, 9.841, 0.816], [7.211, 7.486, 9.025], [2.428, 2.019, 9.45], [9.905, 8.967, 6.802], [0.151, 8.05, 0.266], [7.996, 3.158, 2.27], [5.958, 3.359, 4.721], [5.091, 1.948, 7.557], [1.501, 4.38, 7.492], [2.278, 4.692, 0.81], [2.652, 4.555, 4.279], [9.645, 4.607, 10.166], [7.406, 6.634, 2.607], [5.913, 5.097, 0.032], [1.297, 1.375, 6.273]], "Mg": [[10.275, 5.165, 2.512], [7.986, 10.22, 3.788], [4.548, 10.501, 5.02], [3.614, 7.085, 9.617], [6.447, 6.751, 5.723], [4.524, 4.966, 7.833]], "O": [[7.854, 3.198, 5.7], [5.737, 3.799, 9.037], [3.372, 3.195, 7.966], [3.971, 5.557, 0.394], [5.463, 6.454, 8.988], [3.361, 8.426, 8.203], [3.293, 2.872, 0.755], [10.07, 4.493, 6.2], [7.83, 5.407, 9.456], [1.971, 3.177, 5.636], [8.698, 8.133, 10.359], [6.522, 6.823, 0.824], [1.533, 4.463, 2.668], [5.728, 6.839, 3.779], [10.098, 9.596, 1.31], [1.351, 3.896, 9.816], [3.834, 9.608, 0.176], [8.529, 0.928, 2.229], [2.461, 0.383, 7.903], [10.186, 6.992, 5.788], [2.255, 7.699, 0.627], [8.143, 10.104, 7.27], [9.565, 9.195, 4.765], [4.51, 1.127, 9.47], [5.67, 3.856, 6.656], [4.645, 6.125, 6.199], [10.433, 5.526, 8.295], [6.321, 3.379, 1.067], [3.984, 8.514, 5.001], [7.63, 8.77, 2.448], [1.9, 5.66, 5.874], [9.049, 7.497, 7.864], [10.522, 0.171, 7.393], [6.382, 9.379, 9.814], [1.425, 8.724, 6.7], [7.867, 5.652, 6.827], [0.375, 5.907, 0.594], [4.288, 3.645, 3.465], [4.321, 8.341, 2.321], [0.871, 8.901, 9.179], [7.108, 1.86, 7.878], [6.55, 8.146, 7.149], [7.981, 7.11, 4.586], [5.953, 0.524, 0.999], [1.132, 1.416, 2.801], [6.578, 9.948, 5.084], [10.043, 1.876, 5.56], [3.105, 6.44, 3.722], [9.512, 3.683, 3.663], [9.061, 3.218, 8.757], [9.91, 7.014, 2.973], [2.774, 5.873, 8.225], [6.492, 2.029, 3.294], [3.861, 0.77, 2.983], [5.329, 10.475, 7.242], [4.84, 1.807, 5.56], [1.231, 0.895, 10.452], [9.717, 3.003, 0.93], [2.066, 9.613, 2.377], [0.892, 2.441, 7.965], [2.306, 0.238, 4.888], [7.007, 4.633, 3.439], [8.531, 5.102, 1.456], [8.918, 0.61, 10.092]], "Si": [[3.105, 8.835, 1.41], [9.48, 6.006, 6.992], [5.169, 10.421, 10.276], [2.039, 9.369, 8.114], [9.483, 7.588, 4.402], [4.29, 7.527, 3.72], [9.403, 3.327, 5.241], [2.293, 0.412, 3.274], [6.633, 9.711, 6.687]]}}, "run_times": ["melt and quench on the learned potential PET-MAD-S 1.6 (with VASP's single points, to correct its pressure), 6 runs (98 to 101 atoms): 4,608 to 4,715 s each on 4 vCPUs (AMD EPYC).", "r²SCAN+rVV10 relaxation in VASP, 6 runs (98 to 101 atoms): 288 to 470 s each on 16 vCPUs (AMD EPYC, Intel Xeon).", "r²SCAN response to a field in VASP, 4 runs (98 to 101 atoms): 1,195 to 1,464 s each on 16 vCPUs (AMD EPYC).", "r²SCAN+rVV10 force constants in VASP, 4 runs (98 to 101 atoms): 460 to 726 s each on 16 vCPUs (AMD EPYC, Intel Xeon).", "r²SCAN+rVV10 elastic constants in VASP, 6 runs (98 to 101 atoms): 658 to 1,280 s each on 16 vCPUs (AMD EPYC, Intel Xeon).", "HSE06 levels in VASP, 4 runs (98 to 101 atoms): 162 to 203 s each on 16 vCPUs (AMD EPYC).", "r²SCAN optical spectrum in VASP, 4 runs (98 to 101 atoms): 353 to 685 s each on 16 vCPUs (AMD EPYC, Intel Xeon).", "r²SCAN response to a field in VASP (again, by damped steps, as the Born charges had missed their sum rule) (98 atoms): 2,490 s on 16 vCPUs (AMD EPYC)."]}